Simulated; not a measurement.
{"step": "Ga–H + H on an anion → bare Ga + H₂, in a cell of charge +1", "site": "a dangling bond on Ga, backed by three N", "place": "0.9 Å into the Al₀.₂₅Ga₀.₇₅N from interface 1, the Ga face, (0001), of Al₀.₂₅Ga₀.₇₅N under Al₂O₃", "stack": "Al₂O₃ on Al₀.₂₅Ga₀.₇₅N(0001)", "series": ["the step X–H + H on an anion → bare X + H₂, in a cell of charge +1 (X is the site's own atom), at the dangling bonds in a stack of Al₂O₃ on Al₀.₂₅Ga₀.₇₅N(0001)", "X–H + H on an anion → bare X + H₂, in a cell of charge +1 (X is the site's own atom), at the dangling bond that H159 leaves in a stack of Al₂O₃ on Al₀.₂₅Ga₀.₇₅N(0001), and in stacks of the same bonding, by the channel's share of Al"], "model": "The clean cell has 285 atoms and is 11.5 × 11.5 Å in the plane. It repeats 13 Å of Al₀.₂₅Ga₀.₇₅N and 11 Å of amorphous Al₂O₃, with no vacuum. The cell is a periodic stack of 13 Å of Al₀.₂₅Ga₀.₇₅N(0001), at GaN's r²SCAN lattice in the plane, and 11 Å of amorphous Al₂O₃, of about 3.2 g/cm³. The alloy's Al atoms lie at random, while its band edges are those of an ordered crystal. The channel's two faces have 12 N–Al, 10 Ga–O, 4 Al–O, 3 N–H and 1 Ga–H bonds. The film has just enough oxygen to close every shell. The learned potentials NEP89 and PET-MAD melted the film and cooled it over about 110 ps, with restraints that kept the faces' chosen bonds, the layers and a small dipole, and hindered its crystallising. It was chosen from several such quenches for a clean gap and a weak field in the channel, in r²SCAN, as Al₂O₃ on GaN(0001), whose elements were then changed. r²SCAN made and undid 24 defects in it, to let it settle, and relaxed its atoms and its period. A real interface has many local structures, and this is only one model. The disorder of so small a cell leaves a built-in field of about 0.6 V/nm in the film, in HSE06, which shifts its levels with depth. The Al₂O₃ has partly ordered, following the crystal, with its O in five planes, so it is no true glass, though its band edges are taken as the glass's.", "method": "Plane-wave PAW DFT in our DFT code, with waves that fade out about a cutoff of 510 eV and end at 561, the one k-point (¼, ¼, ¼) and 0.01 eV of Gaussian smearing. A model of springs sketched routes for this step, with its possible partners and the sides from which they meet. A learned potential followed those, and proposed 4 routes. The meta-GGA r²SCAN took a single point at each one's top, and relaxed the ends of the lowest 2, with all atoms free in a fixed lattice. It ran a climbing-image nudged elastic band of five inner images on 1 of them. The screened hybrid HSE06 then relaxed that route's ends and band again. The values in the double range-separated hybrid HISS are single points on HSE06's structures. A charge's periodic images are removed by this study's own solution of Komsa and Pasquarello's model for layered dielectrics. A band edge is the bulk's in the same functional, lined up by the potential in its layer. Every functional's start, top and end were solved with a search for lower electronic states. This is one step at one site of one model, and another mechanism can be lower. The energies have no vibrations, tunnelling or temperature.", "known_errors": "Against 10 measured activation energies of H₂'s reaction with dangling bonds and of the H's loss, with zero-point terms, HSE06 was 0.35 eV off on average (16% of their size). That missed our marks, but beat predicting no change between like cases. The others' mean misses were: HISS 0.36 eV (17%), r²SCAN 0.39 eV (18%). At the Si and Ge of a channel, its barriers counted from H₂ in the gas were on average 0.33 eV too low (21%), and its energies to free an H atom 0.48 eV too high (18%). Some of the measured barriers count from H₂ dissolved in the oxide, which could move that first error by 0.1 eV (6%) either way. Those are all in Si, SiGe, SiC or SiO₂, and no other material's, passivant's or step's energy was checked. This stack's HSE06 barrier for holes from Al₀.₂₅Ga₀.₇₅N into amorphous Al₂O₃, at its (0001) face, is 0.77 eV (77%) under the median of 2 laboratories' measurements. This stack's HSE06 barrier for electrons from Al₀.₂₅Ga₀.₇₅N into amorphous Al₂O₃, at its (0001) face, is 0.64 eV (30%) under one laboratory's measurement. In 162 cases drawn at random, a wider search from another seed found a top over 0.1 eV lower in r²SCAN for 11, by up to 1.05 eV (65% of its barrier). In 124 cases, VASP's r²SCAN barrier on the same structures differed by 0.01 eV on average (0.9%). A site alone was relaxed once from the clean stack's structure, with no search for lower forms. ", "conventions": "The reaction energy is the end's less the start's. Each is this route's own local minimum, with the reactants or the products side by side, and their lowest form can lie well under it. Atoms keep their numbers in the clean stack, but for added ones and the site's own H, which follow those, and z runs across the layers. Each near atom is given in one periodic image, so a bond may cross the cell's edge. An IAO charge is an atom's charge in our DFT code's intrinsic atomic orbitals. This thin cell's gap is wider than the bulk's, so it can hold a carrier on atoms that it would leave in a thick layer.", "bonds_in_HSE06": {"broken": ["Ga144–H286", "O272–H287"], "formed": ["H286–H287"]}, "barrier_eV": {"HSE06": 0.13, "HISS": 0.19, "r²SCAN": 0.07}, "reverse_barrier_eV": {"HSE06": 0.22, "HISS": 0.28, "r²SCAN": 0.2}, "reaction_energy_eV": {"HSE06": -0.1, "HISS": -0.09, "r²SCAN": -0.13}, "eV over the neutral dangling bond alone, H₂ in the gas and a hole at the valence edge of Al₀.₂₅Ga₀.₇₅N": {"start": {"HSE06": -2.59, "HISS": -3.14, "r²SCAN": -1.94}, "top": {"HSE06": -2.46, "HISS": -2.95, "r²SCAN": -1.87}, "end": {"HSE06": -2.69, "HISS": -3.23, "r²SCAN": -2.07}}, "agreement_of_the_functionals": {"spread_of_the_barrier": "0.12 eV, or 92% of HSE06's barrier", "all_give_the_reaction_energy_one_sign": true}, "paths": {"HSE06": {"distance_along_it_angstrom": [0.0, 0.23, 0.47, 0.76, 1.08, 1.43, 1.73], "uncorrected_energy_eV": [0.0, 0.03, 0.13, 0.05, -0.04, -0.07, -0.08], "lengths_angstrom": {"Ga144–H286": [1.59, 1.61, 1.72, 1.85, 2.0, 2.17, 2.33], "O272–H287": [1.03, 1.07, 1.31, 1.6, 1.81, 1.97, 2.12], "H286–H287": [1.17, 1.11, 0.9, 0.79, 0.77, 0.76, 0.75]}}, "r²SCAN": {"distance_along_it_angstrom": [0.0, 0.35, 0.6, 0.92, 1.19, 1.43, 1.71], "uncorrected_energy_eV": [0.0, 0.07, 0.02, -0.06, -0.1, -0.11, -0.11], "lengths_angstrom": {"Ga144–H286": [1.59, 1.71, 1.81, 1.96, 2.11, 2.24, 2.39], "O272–H287": [1.06, 1.31, 1.55, 1.77, 1.91, 2.02, 2.17], "H286–H287": [1.13, 0.9, 0.8, 0.77, 0.76, 0.76, 0.75]}}}, "hydrogen's_vibrations_in_r²SCAN": {"moving_atoms_with_all_others_held": ["H286", "H287"], "harmonic_modes_per_cm": {"start": [525, 822, 1120, 1147, 1909, 2210], "top": ["94i", 447, 982, 1132, 1423, 2320], "end": [223, 350, 418, 612, 697, 4213]}, "zero_point_energy_to_add_eV": {"barrier": {"H": -0.089, "D": -0.063}, "reverse_barrier": {"H": -0.013, "D": -0.009}, "reaction_energy": {"H": -0.076, "D": -0.054}}}, "rates": {"about": "Estimates as (kT/h) exp(−barrier/kT), with any zero-point term above, and with no entropy or tunnelling. They are for atoms that already lie as at that end, so the supply of a reactant isn't in them. A barrier under 0.15 eV has none, nor has a path with no top between its ends, or an end that is held or that lies over a dip. The isotope ratio is from the harmonic partition functions of the modes above. An error of 0.1 eV is a factor of 18 at 125 °C, and of 6 at 400 °C.", "reverse at 125 °C": {"log10_per_second": {"HSE06": 10.3, "HISS": 9.5, "r²SCAN": 10.6}, "spread_in_decades": 1.1, "rate_over_that_with_D_for_every_moving_H": 1.9}, "reverse at 400 °C": {"log10_per_second": {"HSE06": 11.6, "HISS": 11.1, "r²SCAN": 11.7}, "spread_in_decades": 0.6, "rate_over_that_with_D_for_every_moving_H": 1.9}}, "electrons_in_HSE06": {"gap of Al₀.₂₅Ga₀.₇₅N, eV": 3.71, "start": {"iao_charges": {"H286": -0.19, "H287": 0.35, "Ga144": 0.74, "O272": -0.74}}, "top": {"iao_charges": {"H286": -0.12, "H287": 0.24, "Ga144": 0.83, "O272": -0.81}}, "end": {"iao_charges": {"H286": 0.05, "H287": 0.04, "Ga144": 0.91, "O272": -0.89}, "localised orbitals over the valence edge of Al₀.₂₅Ga₀.₇₅N": [{"eV": 4.81, "spin": "both", "filling": 0.0, "largest_shares": {"Ga144": 0.13, "H287": 0.05, "N130": 0.04, "H286": 0.03}}]}}, "ends_in_HSE06": {"start": [{"atom": "H286", "bonds_angstrom": {"Ga144": 1.589}}, {"atom": "H287", "bonds_angstrom": {"O272": 1.031}}, {"atom": "Ga144", "bonds_angstrom": {"H286": 1.589, "N135": 1.942, "N126": 1.946, "N130": 1.955}, "bond_angles_degrees": [97.1, 101.3, 108.7, 112.0, 117.5, 119.9]}, {"atom": "O272", "bonds_angstrom": {"H287": 1.031, "Al199": 1.896, "Al186": 1.922, "Al271": 2.103}, "bond_angles_degrees": [101.1, 103.0, 104.4, 109.2, 114.1, 122.7]}], "end": [{"atom": "H286", "bonds_angstrom": {"H287": 0.754}}, {"atom": "H287", "bonds_angstrom": {"H286": 0.754}}, {"atom": "Ga144", "bonds_angstrom": {"N135": 1.889, "N126": 1.893, "N130": 1.899}, "bond_angles_degrees": [113.9, 117.8, 122.4]}, {"atom": "O272", "bonds_angstrom": {"Al199": 1.792, "Al186": 1.835, "Al271": 1.893}, "bond_angles_degrees": [107.4, 116.9, 122.2]}]}, "near_atoms_in_HSE06_angstrom": {"start": {"H287": [0.13, 0.1, 0.28], "H286": [-0.3, -0.29, -0.74], "O272": [0.36, 0.62, 1.14], "Ga144": [-0.15, 0.04, -2.29], "Al199": [0.38, 2.4, 0.48], "Al271": [-1.43, 0.49, 2.25], "Al186": [1.87, -0.19, 1.99], "O160": [-1.07, 2.77, -0.5], "O176": [1.51, -1.87, 1.85], "O163": [2.01, 2.41, -0.37], "N135": [1.26, -1.2, -2.8], "O165": [1.11, -3.12, -0.42], "O256": [-0.66, -0.98, 3.12], "O180": [-1.61, 2.27, 1.84], "N130": [0.36, 1.83, -2.86], "N126": [-1.97, -0.41, -2.81], "O162": [-2.64, -2.15, -0.52], "O261": [0.65, 3.37, 1.86], "O227": [1.84, 0.8, 3.41], "Al147": [-2.39, -2.17, -2.26], "Ga120": [1.23, -1.2, -4.76], "Al115": [0.34, 1.84, -4.78], "Ga111": [-1.93, -0.42, -4.77], "N99": [-0.13, 0.09, -5.35]}, "top, those over 0.1 Å from the start": {"H287": [0.0, 0.0, 0.0], "H286": [-0.29, -0.44, -0.73]}, "end, those over 0.1 Å from the start": {"H287": [-0.15, -0.68, -0.36], "H286": [-0.81, -0.98, -0.56], "O272": [0.3, 0.65, 1.23], "Ga144": [-0.15, 0.05, -2.54], "Al199": [0.35, 2.3, 0.54], "Al271": [-1.33, 0.48, 2.18], "Al186": [1.78, -0.14, 1.98]}}, "run_times": ["r²SCAN relaxation in our DFT code (285 atoms): 55 s on 16 vCPUs (AMD EPYC).", "r²SCAN single point with a search for lower states in our DFT code, 5 runs (284 to 286 atoms): 111 to 206 s each on 16 vCPUs (AMD EPYC, Intel Xeon).", "sketches of the reaction's routes from a model of springs: 3 s on 2 vCPUs (AMD EPYC).", "searches for saddles and their ends with a learned potential, and not DFT (286 atoms): 26 s on one shared H100.", "r²SCAN single point in our DFT code, 4 runs (286 atoms): 57 to 89 s each on 16 vCPUs (Intel Xeon).", "r²SCAN relaxation of a reaction's end in our DFT code, 5 runs (284 to 286 atoms): 77 to 322 s each on 16 vCPUs (AMD EPYC, Intel Xeon).", "r²SCAN elastic band in our DFT code (286 atoms): 550 s on 16 vCPUs (AMD EPYC).", "HSE06 relaxation in our DFT code (285 atoms): 322 s on 16 vCPUs (AMD EPYC).", "HSE06 single point with a search for lower states in our DFT code, 5 runs (284 to 286 atoms): 33 to 36 s each on one H200.", "HSE06 relaxation of a reaction's end in our DFT code (286 atoms): 328 s on 16 vCPUs (Intel Xeon).", "HSE06 relaxation of a reaction's end in our DFT code, 2 runs (284 to 286 atoms): 14 to 20 s each on one H200.", "HSE06 elastic band in our DFT code (286 atoms): 84 s on one H200.", "HISS single point with a search for lower states in our DFT code, 5 runs (284 to 286 atoms): 48 to 64 s each on one H200.", "r²SCAN displacements of hydrogen in our DFT code, 3 runs (286 atoms): 416 to 551 s each on 16 vCPUs (AMD EPYC, Intel Xeon)."]}